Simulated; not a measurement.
{"formula": "NiPdF5", "space_group": "P-1", "property": "a calculation that gave no result", "of": {"calculation": "a fit to the energies of spin orders", "settings": {"transition": "Curie"}}, "method": {"name": "a fit to the energies of spin orders, for the crystal as relaxed in r²SCAN+U (U = 2.4 eV on Ni)", "program": "The DFT code for the ground state"}, "notes": ["The remaining notes are on the crystal's structure and ground state.", "r²SCAN+U can choose the wrong magnetic order, or give one to a crystal that really has none."], "caution": "The crystal's structure or ground state is in some doubt; see the notes after the results.", "structure": {"cell": {"a": 5.023, "b": 5.324, "c": 7.666, "alpha": 71.38, "beta": 74.77, "gamma": 80.6}, "sites": [["Ni", "2i", 0.0342, 0.389, 0.2162], ["Pd", "1a", 0, 0, 0], ["Pd", "1h", 0.5, 0.5, 0.5], ["F", "2i", 0.2019, 0.6561, 0.9607], ["F", "2i", 0.2047, 0.2811, 0.7443], ["F", "2i", 0.2153, 0.7848, 0.5456], ["F", "2i", 0.2329, 0.0699, 0.1415], ["F", "2i", 0.3293, 0.4365, 0.319]], "relaxed_in": "r²SCAN+U (U = 2.4 eV on Ni)", "starting_structure": "a calculated one from the Alexandria database"}, "ground_state": {"method": "r²SCAN+U", "program": "dft", "energy_above_hull_meV_per_atom": 83, "magnetic_order": "ferrimagnetic"}, "notes_on_the_results": {"notes": ["The calculation in r²SCAN+U (U = 2.4 eV on Ni) gave no ordering temperature. The couplings were to be fitted to the energies of collinear orders. 13 runs were made, in cells of up to 28 atoms, of which 8 are left out, for moments that changed their sizes or directions. The k-meshes have 36 to 60 points. That leaves too few to fix the couplings, so there are no values. Spins that turn over or change size with their order don't follow a Heisenberg model.", "The remaining notes are on the crystal's structure and ground state.", "The crystal's relaxation moved far from the starting structure.", "The crystal's relaxation began in space group C2/c with 14 atoms in the primitive cell, and didn't keep that symmetry.", "The crystal has moments on Pd, which has no U, and in our tests on such compounds the gap in r²SCAN+U was typically a third of HSE06's."]}, "run_times": {"this_calculation": ["r²SCAN+U single point, 13 runs (spin-polarised): from 9 s (14 atoms, 60 k-points) to 25 s (28 atoms, 36 k-points) on 16 vCPUs (AMD EPYC), summing to 3.1 min."]}}